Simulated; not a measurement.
{"property": "how strain changes a hop's barrier", "host": "fluorite-type CaF2", "formula": "CaF2", "defect": "an interstitial He", "symbol": "He_i", "method": "Plane-wave PAW DFT, in a supercell of 120 sites with one k-point away from Γ, Gaussian smearing of 0.01 eV and no symmetry, at 0 K and without vibrations, dispersion or spin–orbit coupling. The starts are the lowest form and the highest saddle of the lowest path for long-range travel that a search with elastic bands had found in r²SCAN, without strain and with an older build. r²SCAN relaxed the atoms to 0.005 eV/Å without strain, and to 0.01 at each strain of the series. The saddle, to twice those forces, came from a minimum-mode search that tested its curvature and order once but not its ends, and was mostly followed by relaxations across that mode and our own Newton steps along it. HSE06 and PBEsol each moved the atoms again, without strain. Each method has its own lattice and elastic constants, and its cutoff's middle is 570 eV in r²SCAN, 510 eV in HSE06 and 510 eV in PBEsol. Each relaxed cell was searched for lower electronic states. A strained one starts from the unstrained structure and magnetic order, so another form may come lower under strain. Dipoles come from the stress less the perfect supercell's, averaged over the defect's own symmetry.", "known_error": "This kind missed its check against measurements. The main methods missed five measured migration volumes, all small, by 93% of their mean size on average. Only one was in a host with a gap, germanium, where r²SCAN has the right sign but over twice the size. No saddle's anisotropy was checked. A migration volume can depend on the supercell's size, mostly in oxides and Ge. In r²SCAN a larger supercell changed 13 of 77 migration volumes by over 10% and 0.5 Å³, with a median of 19% among those. Ten of them were among the 32 in oxides, and two among the five in Ge.", "definitions": "Strain and stress are positive in tension. The conventional cell's a lies along x and its b in the plane of x and y, and tensors are listed as xx, yy, zz, yz, xz and xy. The elastic dipole is minus the formation energy's slope in the strain, with the atoms' chemical potentials fixed. The relaxation volume is that energy's slope in the pressure, where 1 Å³ is 6.24 meV/GPa. It's the crystal's change of volume at a fixed number of sites. An atom's listed neighbours are only its nearest, and may leave out bonds that are over about a tenth longer. The barrier is the saddle's energy over the lowest form's, which needn't lie beside it, and leaves out the defect's formation. The migration dipole is the saddle's less the mean over the lowest form's orientations, and a positive migration volume means that pressure raises the barrier. Under biaxial strain the crystal is a film on the named plane with a free face, and under uniaxial stress a bar along the named direction with free sides, both by linear elasticity. Slopes are for the printed orientation under each equivalent plane or direction. The series takes at each sign the one that lowers the energy most, as if the defect could turn, and does so for the form and the saddle separately, so it gives the easiest copy of this hop, which needn't be enough for long-range travel. The barrier's slopes hold only while a strain splits the lowest form's orientations by less than kT.", "notes": ["This charge needn't be the stable one at a given Fermi level.", "The series has no value for the saddle at a biaxial strain of +1% and a biaxial strain of +2%, since its run didn't finish."], "host_crystal": {"space_group": "Fm-3m", "a_b_c_Å": {"r²SCAN": [5.438, 5.438, 5.438], "HSE06": [5.468, 5.468, 5.468], "PBEsol": [5.42, 5.42, 5.42]}, "volume_per_atom_Å3": {"r²SCAN": 13.4, "HSE06": 13.62, "PBEsol": 13.27}, "bulk_modulus_GPa": {"r²SCAN": 89, "HSE06": 83, "PBEsol": 86}, "elastic_constants_in_r²SCAN_GPa": {"C11": 172, "C12": 48, "C44": 35}, "band_gap_eV": {"r²SCAN": 8.03, "HSE06": 9.34, "PBEsol": 7.24}, "gap_under_pressure_meV_per_GPa": {"r²SCAN": 67.1, "HSE06": 76.0, "PBEsol": 67.5}}, "lowest_form": {"charge": 0, "net_spin_μB": 0, "structure_in_r²SCAN": {"point_group_within_0.1_Å": "m-3m", "in_words": "One He lies between the sites, with 8 F at 2.38 Å and 6 Ca at 2.73 Å.", "nearest_atoms_Å": ["He 0.00 0.00 0.00", "F 1.37 -1.37 1.37", "F -1.37 -1.37 -1.37", "F 1.37 1.37 1.37", "F -1.37 1.37 -1.37", "F -1.37 -1.37 1.37", "F 1.37 -1.37 -1.37", "F -1.37 1.37 1.37", "F 1.37 1.37 -1.37", "Ca 2.73 0.00 0.00", "Ca -2.73 0.00 0.00", "Ca 0.00 2.73 0.00", "Ca 0.00 0.00 -2.73", "Ca 0.00 0.00 2.73", "Ca 0.00 -2.73 0.00"]}, "Bader_charges_and_volumes_in_r²SCAN": "He -0.03 e and 6.1 Å³; the perfect host's Ca +1.69 e and 11.3 Å³; the perfect host's F -0.85 e and 14.4 Å³", "elastic_dipole_eV": {"r²SCAN": [1.3, 1.3, 1.3, 0.0, 0.0, 0.0], "HSE06": [1.4, 1.4, 1.4, 0.0, 0.0, 0.0], "PBEsol": [1.3, 1.3, 1.3, 0.0, 0.0, 0.0]}, "relaxation_volume_Å3": {"r²SCAN": 2.4, "HSE06": 2.6, "PBEsol": 2.4}}, "saddle": {"charge": 0, "net_spin_μB": 0, "structure_in_r²SCAN": {"point_group_within_0.1_Å": "m", "in_words": "One He has 1 F at 2.01 Å, 1 Ca at 2.07 Å and 3 F at 2.25 to 2.33 Å, and lies 0.59 Å from a site of F, which in the perfect crystal has 4 neighbours at a mean 2.35 Å. One F lies between the sites, with 1 He at 2.01 Å and 3 Ca at 2.28 to 2.29 Å.", "nearest_atoms_Å": ["F 0.54 -0.60 -0.60", "He -0.54 0.60 0.60", "Ca -1.81 1.76 1.76", "F -0.31 2.81 0.24", "F -0.31 0.24 2.81", "Ca -1.58 -1.21 -1.21", "Ca 1.15 -1.21 1.52", "Ca 1.15 1.52 -1.21", "F -2.81 0.25 0.25"]}, "Bader_charges_and_volumes_in_r²SCAN": "He -0.03 e and 6.6 Å³; F -0.83 e and 12.3 Å³", "elastic_dipole_eV": {"r²SCAN": [4.5, 5.0, 5.0, 0.6, -0.6, -0.6], "HSE06": [5.0, 5.3, 5.3, 0.9, -0.9, -0.9], "PBEsol": [4.7, 5.1, 5.1, 0.7, -0.8, -0.8]}, "relaxation_volume_Å3": {"r²SCAN": 8.7, "HSE06": 10.0, "PBEsol": 9.1}}, "hop": {"largest_moves_between_its_ends": "He by (-2.7, -2.7, 0.0) Å", "barrier_eV": {"r²SCAN": 1.55, "HSE06": 1.47, "PBEsol": 1.44}, "migration_dipole_eV": {"r²SCAN": [3.2, 3.7, 3.7, 0.6, -0.6, -0.6], "HSE06": [3.6, 4.0, 4.0, 0.9, -0.9, -0.9], "PBEsol": [3.4, 3.7, 3.7, 0.7, -0.8, -0.8]}, "migration_volume_Å3": {"r²SCAN": 6.3, "HSE06": 7.4, "PBEsol": 6.7}, "slopes_of_the_barrier": {"meV_per_%_of_biaxial_strain": {"(0 0 1), (0 1 0)": {"r²SCAN": -48, "HSE06": -55, "PBEsol": -50}, "(1 0 0)": {"r²SCAN": -55, "HSE06": -60, "PBEsol": -56}}, "meV_per_%_of_strain_under_uniaxial_stress": {"[1 1 0], [1 0 1]": {"r²SCAN": -3, "HSE06": 0, "PBEsol": -2}, "[1 -1 0], [1 0 -1]": {"r²SCAN": -22, "HSE06": -28, "PBEsol": -24}, "[0 1 1]": {"r²SCAN": -23, "HSE06": -29, "PBEsol": -25}, "[0 1 -1]": {"r²SCAN": -6, "HSE06": -3, "PBEsol": -4}}}, "classical_rates_with_an_assumed_prefactor_of_1e13_per_s": {"at_400_°C": {"log10_of_hops_per_s": {"r²SCAN": 1.4, "HSE06": 2.0, "PBEsol": 2.2}, "factor_at_1_GPa_of_pressure": {"r²SCAN": 0.51, "HSE06": 0.45, "PBEsol": 0.49}, "range_of_the_methods_in_decades": 0.9}}}, "agreement_of_the_methods": "Each of the defect's volumes and slopes has 3 methods. Of the 7 that aren't close to zero, they agree on every sign, and their range is a median 13% of the largest size.", "series_in_r²SCAN": {"hydrostatic_pressure": {"volume_change_%": [-1.5, 0.0, 1.5], "pressure_GPa": [1.39, 0.0, -1.29], "lowest_form": {"change_in_formation_energy_meV": [20, 0, -20], "mean_distance_from_He_to_its_8_nearest_F_Å": [2.367, 2.378, 2.39]}, "saddle": {"change_in_formation_energy_meV": [72, 0, -73], "mean_distance_from_He_to_its_3_nearest_F_Å": [2.165, 2.168, 2.172]}, "barrier_eV": [1.606, 1.554, 1.501]}, "biaxial_strain_on_(0 0 1)_unless_another_is_named": {"strain_%": [-2.0, -1.0, 0.0, 1.0, 2.0], "stress_GPa": [-4.1, -1.99, 0.0, 1.87, 3.64], "volume_change_per_unit_strain": 1.44, "lowest_form": {"change_in_formation_energy_meV": [39, 19, 0, -19, -37], "mean_distance_from_He_to_its_8_nearest_F_Å": [2.356, 2.367, 2.378, 2.39, 2.401]}, "saddle": {"change_in_formation_energy_meV": [108, 60, 0, null, null], "mean_distance_from_He_to_its_3_nearest_F_Å": [2.181, 2.173, 2.168, null, null]}, "barrier_eV": [1.623, 1.595, 1.554, null, null]}, "uniaxial_stress_along_[1 1 0]_unless_another_is_named": {"strain_%": [-1.0, 0.0, 1.0], "stress_GPa": [-1.04, 0.0, 1.02], "volume_change_per_unit_strain": 0.38, "lowest_form": {"change_in_formation_energy_meV": [6, 0, -4], "mean_distance_from_He_to_its_8_nearest_F_Å": [2.375, 2.378, 2.381]}, "saddle": {"direction": ["[1 1 0]", null, "[0 1 1]"], "change_in_formation_energy_meV": [9, 0, -29], "mean_distance_from_He_to_its_3_nearest_F_Å": [2.164, 2.168, 2.168]}, "barrier_eV": [1.557, 1.554, 1.529]}}, "run_times": ["r²SCAN relaxation and search for lower states of the perfect supercell, in the DFT code (120 atoms): 142 s on 8 vCPUs (AMD EPYC).", "r²SCAN relaxation and search for lower states, in the DFT code (121 atoms): 160 s on 8 vCPUs (AMD EPYC 9755).", "r²SCAN relaxations and searches for lower states under strain of the perfect supercell, in the DFT code, 5 runs (120 atoms): 178 to 354 s each on 8 vCPUs (AMD EPYC).", "r²SCAN relaxations and searches for lower states under strain, in the DFT code (121 atoms): 971 s on 8 vCPUs (AMD EPYC 9755).", "r²SCAN saddle search and search for lower states, in the DFT code (121 atoms): 526 s on 8 vCPUs (AMD EPYC 9755).", "r²SCAN saddle searches and searches for lower states under strain, in the DFT code (121 atoms): 1,233 s on 8 vCPUs (AMD EPYC 9755).", "HSE06 relaxation and search for lower states of the perfect supercell, in the DFT code (120 atoms): 22 s on one H200.", "HSE06 relaxation and search for lower states, in the DFT code (121 atoms): 32 s on one H100.", "HSE06 saddle search and search for lower states, in the DFT code (121 atoms): 23 s on one H100.", "PBEsol relaxation and search for lower states of the perfect supercell, in the DFT code (120 atoms): 75 s on 8 vCPUs (AMD EPYC).", "PBEsol relaxation and search for lower states, in the DFT code (121 atoms): 79 s on 8 vCPUs (AMD EPYC 9755).", "PBEsol saddle search and search for lower states, in the DFT code (121 atoms): 122 s on 8 vCPUs (AMD EPYC 9755)."]}